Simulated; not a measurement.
{"formula": "Ba3Pd2As2", "space_group": "Immm", "property": "orbital make-up of the electronic states", "method": {"name": "r²SCAN+rVV10, with Löwdin's projections of the states", "program": "our DFT code", "known_error": "In our tests on 61 crystals, our DFT code and VASP agreed within 0.05 eV on a centre and 1 point on a share nine times in ten, but another choice of orbitals often changes a share by 10 to 60% of itself, and typically moves a centre by 0.1 eV, or by 0.3 for an early metal's d and 0.7 for a metal's p."}, "notes": ["Our DFT code projects the states on free atoms' orbitals, made orthogonal by Löwdin's method, and our own script averages over energy, so counts and shares are approximate.", "A shell's centre is the mean energy of the middle 80% of its filled states, over all its element's atoms, and its marks are the means around their 10% and 90% points. Its count includes its share of the bonds, so a formally empty shell has one too.", "Energies are from the Fermi level, and states are counted down to −12 eV, or −17 for Ba 5p, As 4s and As 4p. A shell may have gaps between its marks, so its centre is a mean and needn't be a level. Weight in a distant band can pull a mark far out, and the centre too.", "Densities of states are of both spins, and are converged to about 5%, except beside narrow peaks and in dips. Those at the Fermi level are averaged over about 0.1 eV, so beside a steep edge they take in its tail.", "The rest of the states lies in shells that aren't named, such as most elements' outer s, or in no orbital, as between the atoms. Most metals' empty p shells aren't projected on, so their neighbours' counts and shares take in part of that weight.", "The empty d shell of Ba is projected on for the shares, and not for the counts.", "The d shell of Ba is wide enough to take in part of the neighbours' states, so its weight at the Fermi level can be too high.", "These states are calculated without spin–orbit coupling, which would split Ba 5p."], "values": {"filled_shells": {"Ba 5p": {"electrons_per_atom": 6.0, "centre_eV": -13.88, "lower_mark_eV": -14.3, "upper_mark_eV": -13.3}, "Pd 4d": {"electrons_per_atom": 9.5, "centre_eV": -2.87, "lower_mark_eV": -3.9, "upper_mark_eV": -1.4}, "As 4s": {"electrons_per_atom": 1.8, "centre_eV": -10.41, "lower_mark_eV": -11.4, "upper_mark_eV": -8.3}, "As 4p": {"electrons_per_atom": 4.5, "centre_eV": -2.34, "lower_mark_eV": -4.2, "upper_mark_eV": -0.8}}, "states_at_the_fermi_level_per_eV_per_atom": 0.33, "mean_states_per_eV_per_atom_in_ranges_from_the_fermi_level": {"−1.5 to 0 eV": 0.6, "−0.3 to 0 eV": 0.24, "0 to 0.3 eV": 0.34, "0 to 1.5 eV": 0.52}, "shares_at_the_fermi_level_percent": {"Ba 5d": 33, "As 4p": 26, "Pd 4d": 25, "the rest": 15}, "states_at_the_fermi_level_per_eV_per_atom_of_its_element": {"Ba 5d": 0.25, "Pd 4d": 0.29, "As 4s": 0.005, "As 4p": 0.3}}, "structure": {"cell": {"a": 4.625, "b": 4.662, "c": 18.79}, "sites": [["Ba", "2a", 0, 0, 0], ["Ba", "4j", 0.5, 0, 0.1827], ["Pd", "4i", 0, 0, 0.4247], ["As", "4j", 0.5, 0, 0.3676]], "relaxed_in": "r²SCAN+rVV10", "starting_structure": "a calculated one from the Alexandria database"}, "ground_state": {"method": "r²SCAN+rVV10", "program": "our DFT code", "energy_above_hull_meV_per_atom": 43, "magnetic_order": "none"}, "notes_on_the_results": {"notes": ["Within 1.5 eV of the Fermi level the density of states, per eV and atom and averaged over about 0.1 eV, is highest (1.03) at −0.80 eV. Within 1.5 eV of the Fermi level it is lowest (0.15) at −0.30 eV."]}, "run_times": {"this_property": ["Our DFT code, r²SCAN+rVV10 single point with density of states, 2 runs (7 atoms, 8×8×8 k-mesh, 15×15×15 k-mesh for the density of states): 40 to 42 s each on 16 vCPUs (AMD EPYC).", "Of these, the runs added for the analysis of the shells (methods run: r²SCAN+rVV10) used 11 vCPU-minutes.", "Of these, the runs added for the analysis of the Fermi level (methods run: r²SCAN+rVV10) used 11 vCPU-minutes.", "A calculation may also rest on runs that weren't added for it."]}}